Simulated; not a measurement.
{"formula": "Mg3HgSe4", "space_group": "Pmn2_1", "property": "surface energy and band edges", "of": {"face": "(1 0 0)", "terminations": ["MgHgSe2, with Mg2Se2 at 2.12 Å beneath it as cut", "Mg2Se2, with MgHgSe2 at 2.12 Å beneath it as cut"]}, "method": {"name": "r²SCAN+rVV10 on a slab, with HSE06 for the band edges that are marked so", "program": "dft", "known_error": "In our tests on ten faces, ionisation energies were on average 0.4 eV off in HSE06 and 0.8 in r²SCAN, and up to 1.1 and 1.7 too low (MgO), and seven faces' affinities 0.3 and 0.4 eV off on average, and up to 0.9 and 1.2; the surface energy is untested."}, "notes": ["The cut breaks 5.9 Mg–Se (2.56 Å) and 2.0 Hg–Se (2.67 Å) bonds per nm², for the two new faces together.", "The slab's two sides differ, so its energy and stress are their means, and any pair of numbers is in the order of the terminations.", "The slab is bare and stoichiometric. A learned potential (PET-OMat) chose its cut and starting positions, from which r²SCAN+rVV10 relaxed it, with its middle held. A reconstruction may have been missed.", "The values leave out spin–orbit coupling.", "The remaining notes are on the crystal's structure and ground state.", "The gap in r²SCAN+rVV10 is typically 20 to 30% too narrow, by our tests."], "structure": {"cell": {"a": 8.466, "b": 7.33, "c": 6.896}, "sites": [["Mg", "2a", 0, 0.1674, 0], ["Mg", "4b", 0.2496, 0.3337, 0.4996], ["Hg", "2a", 0, 0.833, 0.5028], ["Se", "2a", 0, 0.1767, 0.372], ["Se", "2a", 0, 0.8342, 0.8905], ["Se", "4b", 0.2425, 0.3378, 0.8718]], "relaxed_in": "r²SCAN+rVV10", "starting_structure": "a calculated one from the Alexandria database", "slab": {"atoms": 48, "thickness_A": 25.4, "surface_cell": {"a": 6.9, "b": 7.33, "gamma": 90.0}}}, "values": {"mean_surface_energy_J_per_m2": 0.51, "ionisation_energy_eV": [6.39, 6.22], "electron_affinity_eV": [4.29, 4.12], "ionisation_energy_hse06_eV": [6.68, 6.52], "electron_affinity_hse06_eV": [4.11, 3.96], "mean_tensile_surface_stress_averaged_over_directions_N_per_m": 0.3, "outer_atoms_move_out_from_slab_middle_A": [{"Mg": -0.51, "Hg": -0.46, "Se": 0.13}, {"Se": 0.2, "Mg": -0.45}]}, "ground_state": {"method": "r²SCAN+rVV10", "program": "dft", "energy_above_hull_meV_per_atom": 30, "magnetic_order": "none"}, "run_times": {"this_property": ["The learned potential PET-OMat, first guess at the structure, which DFT may not use (16 atoms): 7 s on 4 vCPUs (AMD EPYC).", "The learned potential PET-OMat, screening and relaxations of candidate slabs, 3 runs (at most 128 atoms): from 41 s (1 face) to 6.3 min (13 faces) on 16 vCPUs (Intel Xeon), summing to 8.1 min.", "r²SCAN+rVV10 relaxation in a fixed cell, 8 runs (cell with vacuum): from 25 s (32 atoms, 6 k-points, 4 steps) to 59 s (48 atoms, 6 k-points, 7 steps) on 16 vCPUs (AMD EPYC), summing to 5.5 min.", "r²SCAN+rVV10 single point, 10 runs (cell with vacuum): from 7 s (32 atoms, 4 k-points) to 34 s (48 atoms, 9 k-points) on 16 vCPUs (AMD EPYC), summing to 3.8 min.", "r²SCAN+rVV10 single point, 6 runs: from 19 s (16 atoms, 36 k-points) to 64 s (32 atoms, 4 k-points, cell with vacuum) on 4 vCPUs (AMD EPYC), summing to 4.0 min.", "r²SCAN+rVV10 single point with band energies, 4 runs (48 atoms, cell with vacuum): from 57 s (6 k-points, bands at 14 k-points) to 74 s (9 k-points, bands at 20 k-points) on 16 vCPUs (AMD EPYC), summing to 4.3 min.", "r²SCAN+rVV10 single point with band energies, 2 runs (16 atoms, bands at 1 k-point): 19 s (3×3×3 k-mesh) and 25 s (36 k-points) on 4 vCPUs (AMD EPYC).", "HSE06 single point with band energies (16 atoms, 36 k-points, bands at 1 k-point): 59 s on 16 vCPUs (AMD EPYC).", "HSE06 single point, 4 runs (32 atoms, 4 k-points, cell with vacuum): 48 to 75 s each on 16 vCPUs (AMD EPYC), summing to 4.3 min.", "Together these used 7.5 vCPU-hours.", "These runs were for 4 cuts of its faces together."]}}